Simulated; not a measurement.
{"formula": "NaAlMo2O8", "space_group": "C2/c", "property": "electronic permittivity and Born charges", "method": {"name": "HSE06 perturbation theory, with the ions held, on the structure from r²SCAN", "program": "dft", "known_error": "In our tests of HSE06 on 19 crystals without moments, the electronic permittivity was typically 2% from the measured one, and at worst 35% too low."}, "notes": ["The indices and the reflectance, at normal incidence, hold well below the gap and above the vibrations, and the polarisability is by Clausius and Mossotti's relation. A single permittivity is a mean over directions, and the single index and the reflectance follow from the mean electronic permittivity. The principal indices are listed lowest first, and the birefringence is their spread.", "Tensors have x along a and y in the plane of a and b, and a Born tensor is that of the atom at its site's listed position, with a row for each direction of the field. An element's sites are numbered in the structure's order.", "The structure's stability wasn't tested in HSE06.", "The remaining notes are on the crystal's structure and ground state.", "In a wide-gap oxide of Ti, V, Nb, Ta, Mo or W, the gap in r²SCAN is typically 0 to 15% below the measured edge of absorption, by our tests."], "structure": {"cell": {"a": 9.636, "b": 5.238, "c": 13.313, "beta": 90.49}, "sites": [["Na", "4e", 0, 0.0755, 0.25], ["Al", "4a", 0, 0, 0], ["Mo", "8f", 0.1736, 0.4655, 0.6189], ["O", "8f", 0.0731, 0.1769, 0.6126], ["O", "8f", 0.0952, 0.3001, 0.0426], ["O", "8f", 0.1518, 0.0903, 0.4202], ["O", "8f", 0.171, 0.4172, 0.2396]], "relaxed_in": "r²SCAN", "starting_structure": "a measured one from the Crystallography Open Database"}, "values": {"electronic_permittivity": 3.04, "refractive_index": 1.74, "principal_refractive_indices": [1.728, 1.752, 1.754], "birefringence": 0.026, "reflectance_below_the_gap": 0.074, "electronic_polarisability_Å3_per_formula_unit": 16.2, "electronic_permittivity_tensor": [[3.06, 0, 0.02], [0, 3.08, 0], [0.02, 0, 2.99]], "born_charges_e": [{"site": "Na", "mean": 1.2, "tensor": [[1.26, 0, 0], [0, 1.26, 0], [-0.13, 0, 1.07]]}, {"site": "Al", "mean": 4.22, "tensor": [[4.78, -0.2, 0.03], [0.27, 4.4, -1.01], [0.11, 0.79, 3.47]]}, {"site": "Mo", "mean": 4.14, "tensor": [[4.05, -0.21, -0.02], [-0.09, 4.19, -0.2], [0.07, 0.05, 4.19]]}, {"site": "O1", "mean": -1.85, "tensor": [[-1.7, -1.09, -0.22], [-1.05, -2.67, -0.46], [-0.29, -0.23, -1.19]]}, {"site": "O2", "mean": -1.77, "tensor": [[-1.47, -0.86, -0.62], [-0.88, -2.32, -0.9], [-0.62, -1.07, -1.51]]}, {"site": "O3", "mean": -1.9, "tensor": [[-3.28, 0.21, 0.88], [0.26, -1.07, -0.17], [0.84, 0.07, -1.37]]}, {"site": "O4", "mean": -1.33, "tensor": [[-0.63, 0, -0.03], [-0.03, -0.96, 0.69], [0.01, 0.81, -2.4]]}]}, "ground_state": {"method": "r²SCAN", "program": "dft", "energy_above_hull_meV_per_atom": 0, "magnetic_order": "none"}, "run_times": {"this_property": ["HSE06 single point (24 atoms, 9 k-points): 10 s on 16 vCPUs (AMD EPYC).", "HSE06 DFPT permittivity and Born charges with their ground state (24 atoms, 9 k-points, further k-points of its own for the field's response): 87 s on 16 vCPUs (AMD EPYC).", "Together these used 26 vCPU-minutes."]}}